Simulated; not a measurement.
{"formula": "LaMg2Ga6", "space_group": "P6/mmm", "property": "Bader charges", "method": {"name": "r²SCAN, with Bader's analysis of the density", "program": "our DFT code", "known_error": "In our tests on over 100 crystals, our DFT code's and VASP's mean charges of an element differed by 0.01 e in the median, and by about 0.3 e at most, in perchlorates, where our DFT code's match a calculation with all the electrons."}, "notes": ["A Bader charge is not an oxidation state: in a salt it's usually smaller, and in an alloy it also counts how the atoms share the space.", "Our own script averages the atoms' charges, and gives any maximum of the density on a bond between two like atoms of a non-metal or metalloid to those atoms.", "Electrons between the atoms, as in an electride, count as an atom's unless the density has a maximum there."], "caution": "The crystal's structure or ground state is in some doubt; see the notes after the results.", "values": {"mean_charges_e": {"La": 1.39, "Mg": 1.54, "Ga": -0.74}, "mean_basin_volumes_Å3": {"La": 23.2, "Mg": 8.5, "Ga": 25.5}}, "structure": {"cell": {"a": 7.289, "c": 4.196}, "sites": [["La", "1a", 0, 0, 0], ["Mg", "2c", "1/3", "2/3", 0], ["Ga", "6k", 0.3371, 0, 0.5]], "relaxed_in": "r²SCAN", "starting_structure": "a calculated one from the Alexandria database"}, "ground_state": {"method": "r²SCAN", "program": "our DFT code", "energy_above_hull_meV_per_atom": 107, "magnetic_order": "none"}, "notes_on_the_results": {"notes": ["The remaining notes are on the crystal's structure and ground state.", "The crystal's relaxation moved far from the starting structure."]}, "run_times": {"this_property": ["Our DFT code, r²SCAN single point with Bader charges (9 atoms, 588 k-points): 29 s on 4 vCPUs (Intel Xeon)."]}}